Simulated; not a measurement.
{"formula": "TlBiTe2", "space_group": "R-3m", "property": "the gap in a hybrid whose share of exact exchange follows the crystal's screening", "method": {"name": "a dielectric-dependent hybrid, starting from the crystal as relaxed in r²SCAN+rVV10", "program": "dft", "run_in": "DD-r²SCANH", "by_quantity": ["band gap: DD-r²SCANH; without spin–orbit coupling, which may invert its bands"], "in_general": "DD-r²SCANH is r²SCAN with a share 1/ε∞ of exact exchange at every range. Elements beyond Ni bring spin–orbit coupling, except beside some lanthanides. Zero-point motion, narrowing wide gaps by up to 1 eV, is omitted. Allowing for both, over 39 solids (Riemelmoser et al., 2026, Nat. Commun. 17, 8323) its mean error was 0.1 eV for gaps under 4.5 eV and 0.4 above. HSE06 rivals it only below 2 eV. The DFT code gives the permittivity and the levels, and our own scripts find the band edges among them.", "caveats": ["This hybrid has no fitted number, but its authors chose r²SCAN as its base by agreement with measured band gaps, and this crystal may have been among those compared."]}, "caution": "Some of these results are doubtful; see the notes after them.", "structure": {"cell": {"a": 4.522, "c": 23.504}, "sites": [["Tl", "3a", 0, 0, 0], ["Bi", "3b", 0, 0, 0.5], ["Te", "6c", 0, 0, 0.242]], "relaxed_in": "r²SCAN+rVV10", "starting_structure": "a calculated one from the Materials Project"}, "values": {"band_gap_by_DD-r²SCANH_in_eV": null, "excess_of_the_least_direct_gap_over_the_band_gap_by_DD-r²SCANH_in_eV": null, "electronic_permittivity_by_r²SCAN": 23.26}, "notes_on_the_results": {"notes": ["The DFT code calculated the crystal as relaxed in r²SCAN+rVV10, with no atom moved, in the dielectric-dependent hybrid DD-r²SCANH, which here is r²SCAN with 4.3% exact exchange at every range.", "That share is the inverse of the electronic permittivity, which by perturbation theory in r²SCAN is 23.3, the mean of the principal values 21.5, 24.1 and 24.1.", "Band gap in DD-r²SCANH, without spin–orbit coupling: 0.70 eV, direct, at Γ.", "The gap with the coupling isn't given. The coupling leaves r²SCAN with a gap of only 0.05 eV, so this calculation can't rule out that it inverts the bands, which this hybrid would misjudge."]}, "run_times": {"this_calculation": ["r²SCAN DFPT permittivity and Born charges with their ground state (4 atoms, 256 k-points, 256-point k-mesh for the density and further k-points of its own for the field's response): 40 s on 16 vCPUs (Intel Xeon).", "r²SCAN-based global hybrid single point (4 atoms, 108 k-points): 17 s on 16 vCPUs (Intel Xeon).", "r²SCAN-based global hybrid single point with band energies (4 atoms, 108 k-points, bands at 2 k-points): 28 s on 16 vCPUs (Intel Xeon).", "r²SCAN+SOC single point with band energies (4 atoms, 108 k-points, with a search for the band edges over many further k-points): 7 s on 16 vCPUs (AMD EPYC).", "Together these used 25 vCPU-minutes."]}}